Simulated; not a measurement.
{"formula": "CdInPS", "space_group": "R3m", "property": "point defect", "of": {"defect": "Sn on In's site"}, "method": {"name": "r²SCAN+rVV10 supercell at one k-point, searched from several starting structures in PBEsol, corrected for its size, and set against HSE06's band edges", "program": "VASP 6.6.1, with our DFT code for the band edges and the permittivity, and pydefect 0.10.1 for the correction"}, "notes": ["Charges from +1 to −1 were calculated, in a supercell of 48 atoms whose images lie 11.0 Å apart. There, at one mean-value k-point, away from Γ, VASP relaxed eleven defect structures with PBEsol, and then, with r²SCAN+rVV10, the best at each charge that the defect held. A relaxation stops, often at its first step in the second functional, once it is predicted to gain under 4 meV more in the first or 8 meV in the second, and that gain is counted. One that runs out of steps may have up to 50 meV left. The size correction (after Kumagai and Oba) uses a static permittivity of 10.6 to 10.8 by axis.", "Only the nearest neighbours are listed, so longer bonds may be left out.", "The remaining notes are on the crystal's structure and ground state.", "The gap in r²SCAN+rVV10 is typically 20 to 30% too narrow, by our tests."], "caution": "Some of these results are doubtful; see the notes after them.", "values": {"host_band_gap_eV": 1.58, "stable_charges": [1, 0], "transition_levels": [{"charges": "+1/0", "above_valence_band_eV": 1.56, "below_conduction_band_eV": 0.01, "kind": "shallow donor"}], "formation_energy_with_fermi_level_at_valence_band_top_eV": {"+1": -0.93, "0": 0.64}, "formation_energy_with_fermi_level_in_mid_gap_eV": -0.14, "growth_for_these_energies": {"favours_the_defect": "most", "chemical_potentials_from_elements_at_0_K_eV": {"Sn": 0.0, "In": -0.58}, "in_equilibrium_with": ["the phases into which the crystal would decompose, in its place", "solid InP from the Materials Project", "solid SnP from our own calculations"]}}, "structure": {"cell": {"a": 4.148, "c": 20.371}, "sites": [["Cd", "3a", 0, 0, 0], ["In", "3a", 0, 0, 0.4966], ["P", "3a", 0, 0, 0.1242], ["S", "3a", 0, 0, 0.6208]], "relaxed_in": "r²SCAN+rVV10", "starting_structure": "a calculated one, made by putting other elements into a structure from the Materials Project or the Crystallography Open Database and relaxing it with the learned potential PET-OMat"}, "ground_state": {"method": "r²SCAN+rVV10", "program": "our DFT code", "energy_above_hull_meV_per_atom": 12, "magnetic_order": "none"}, "notes_on_the_results": {"notes": ["Aligned by the mean electrostatic potential, HSE06's valence-band top lies 0.25 eV below r²SCAN+rVV10's, and its conduction-band bottom 0.19 eV above r²SCAN+rVV10's, whose gap is 1.14 eV with the supercell's settings. Unless it is said below, a deep level stays put while those edges move, so its depth changes by that edge's shift.", "The level (+1/0) is shallow: no deeper state of its electron was found by a search that began in PBEsol, and a hydrogen-like model with a calculated band mass of 0.13 free-electron masses binds it by roughly 0.015 eV.", "At a charge of +1, it has 1 S at 2.48 Å and 3 P at 2.50 Å, where In had 3 P at 2.52 Å and 1 S at 2.53 Å.", "These energies put the crystal 12 meV per atom above its competing phases of other formulas, which is within the functional's error, so it is taken as level with them, which narrows the chemical potentials' range or fixes them.", "With the Fermi level at the valence-band top, the formation energy is 3.05 eV at a charge of −1. By these runs that charge is never stable, and in a larger cell the defect may not keep it.", "With the Fermi level less than 0.93 eV above the valence-band top its energy is below zero, so it would form until it had pushed the Fermi level back."], "on_the_method": {"known_error": "Twenty donors' levels were 0.15 eV from measured ones on average, but the seven deeper than 0.1 eV were 0.4 off and the worst 1.4; formation energies were 0.5 eV off for Schottky and Frenkel pairs, nearly all in halides, and a like calculation of neutral oxygen vacancies was 0.8 eV off."}}, "run_times": {"this_property": ["Our DFT code, r²SCAN single point, 2 runs (4 atoms): 5 s (108 k-points) and 9 s (392 k-points) on 4 vCPUs (AMD EPYC).", "Our DFT code, r²SCAN single point with band energies, 2 runs (4 atoms, 108 k-points): 5 s (bands at 3 k-points) and 8 s (bands at 68 k-points) on 4 vCPUs (AMD EPYC).", "Our DFT code, HSE06 single point (4 atoms, 196 k-points): 12 s on 16 vCPUs (AMD EPYC).", "Our DFT code, r²SCAN single point with band energies (4 atoms, 196 k-points, bands at 4 k-points): 5 s on 4 vCPUs (AMD EPYC 9R45).", "Our DFT code, r²SCAN DFPT Γ-point phonons, permittivity and Born charges with their ground state (4 atoms, 256 k-points, 864-point k-mesh for the density and further k-points of its own for the field's response): 62 s on 4 vCPUs (Intel Xeon 6975P-C).", "pydefect, finite-size charge corrections, 13 runs: 2 to 3 s each on 4 vCPUs (AMD EPYC), summing to 34 s.", "Its runs, timed or not, include those on the perfect crystal, and any on an element, but not those behind its hull of competing phases."]}}